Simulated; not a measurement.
{"formula": "Ca3ZnGe2", "space_group": "Pnma", "property": "band gap", "method": {"name": "HSE06, without phonons or spin–orbit coupling", "program": "dft", "known_error": "In our tests HSE06 closed several narrow gaps, of up to 0.3 eV, and an optical one of 0.75 eV. A zero can also be false where the real crystal has a lower symmetry."}, "structure": {"cell": {"a": 11.788, "b": 4.328, "c": 11.924}, "sites": [["Ca", "4c", 0.0584, 0.25, 0.1188], ["Ca", "4c", 0.2008, 0.25, 0.8136], ["Ca", "4c", 0.3734, 0.25, 0.0614], ["Zn", "4c", 0.1292, 0.25, 0.371], ["Ge", "4c", 0.3077, 0.25, 0.4896], ["Ge", "4c", 0.4714, 0.25, 0.8157]], "relaxed_in": "r²SCAN", "starting_structure": "a calculated one from the Alexandria database"}, "values": {"band_gap_eV": 0.0}, "ground_state": {"method": "r²SCAN", "program": "dft", "energy_above_hull_meV_per_atom": 35, "band_gap_eV": 0.0, "magnetic_order": "none"}, "run_times": {"this_property": ["HSE06 single point with band energies (24 atoms, 24 k-points, bands at 6 k-points): 51 s on 32 vCPUs (Intel Xeon)."]}}